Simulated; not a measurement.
{"material": "amorphous SiO₂/largely crystalline HfO₂ with an oxide layer of 50% Nb and 50% Ta", "family": "dipole layers between amorphous silica and largely crystalline hafnia", "design": {"dopant": "Nb", "codopant": "Ta", "share": 50}, "added_cations_1e14_per_cm2": {"Nb": 3.63, "Ta": 3.63}, "method": "Learned potentials made this structure. NEP89 quenched the two films, and PET-MAD relaxed them, and then, with every mass set to 25 u, melted the middle of the stack at 5000 K, held it at 3200 K for 4.5 ps, cooled it to 1400 K in 9 ps and then to 100 K, and relaxed it. r²SCAN at 500 eV (PAW, Γ point, dipole correction) then relaxed it for up to 12 steps, towards 0.12 eV/Å. Atoms tagged 0 stayed where the potentials put them, and those tagged 2 moved as one body. The undoped stacks' and crystalline oxides' values were calculated beforehand in the DFT code, with the same PAW files. A threshold shift is the vacuum step of a blank, which is the same stack with a layer of HfO₂, less this stack's.", "check_against_measurements": "This method missed its check: for six elements, differences between mean shifts were 0.32 V off, where 0.25 was allowed and predicting no change gives 0.44. That supports a large change's direction, and not its size. The other quantities are unchecked. No measured shift was compared for Nb.", "limits": "There is no silicon channel, gate metal or fixed charge, and the layer was put at the interface by hand. The potentials have no explicit long-range electrostatics. PET-MAD's energies favour large dipoles more than r²SCAN's do, so it probably exaggerates differences between layers. The slab's free faces can set its gap. The melt's height is fixed by an assumed volume for each oxide, which the added thickness mostly repeats.", "note": "This is one small glass. Its step scatters from glass to glass by 0.6 to 1.2 V, depending on the layer, so only the mean of many is a prediction. A state's shares are as the DFT code divides it among the atoms, and another division would give other shares.", "zero_of_the_shifts": "The blank only adds HfO₂ to HfO₂, which should shift nothing, yet its vacuum step lies 0.26 ± 0.05 V from that of the stack with no layer, for an unknown cause. So the zero of these shifts is unsure by about that much, and those from the blank were mostly more negative than the measured ones. This layer's mean shift is negative from the blank and positive from the stack with no layer, so the calculation doesn't show which way it moves a threshold.", "threshold_shift_of_all_cells_V": {"mean": -0.201, "standard_error": 0.067, "cells": 128, "mean_from_the_stack_with_no_layer": 0.063}, "r2SCAN": {"vacuum_step_hafnia_less_silica_eV": -0.897, "slab_gap_eV": 2.875, "highest_filled_state_shares": {"O": 0.96, "Si": 0.0, "Hf": 0.02, "Ta": 0.02, "Nb": 0.01}, "lowest_empty_state_shares": {"O": 0.3, "Si": 0.01, "Hf": 0.02, "Ta": 0.0, "Nb": 0.66}, "threshold_shift_V": -0.932, "largest_force_left_eV_per_angstrom": 0.06, "dopants": {"Nb": {"effective_coordination_number": 4.86, "oxygen_bond_angstrom": 1.919, "share_of_its_oxygens_on_Si": 0.47, "share_of_its_oxygens_on_Hf": 0.37}, "Ta": {"effective_coordination_number": 5.16, "oxygen_bond_angstrom": 1.977, "share_of_its_oxygens_on_Si": 0.1, "share_of_its_oxygens_on_Hf": 0.76}}, "Si_O_Si_bridges": 42, "oxygens_on_one_Si": 12, "O_O_bonds": 0}, "structure_from_the_learned_potentials": {"cell_angstrom": [10.5, 10.5, 30.0], "elements": "O O Si O O Si O O O O Si Si O Si O O Si Si Si O Si O O O Si Si O O O O Si Si O O O O Si O O O O O Si O Si Si O Si O O O O Si O O O O O O O O Si O Si Si Si O O Si O O O O O Hf O O O O O O Hf Hf Hf Hf O Hf Hf O O O O O O O Hf O Hf O O O O O O Hf O Hf Hf O O Hf O Hf O O O O O Hf Hf Hf O O Hf O O O Hf O O O Hf Hf O O Hf O O O O Hf Hf O O O Ta O Nb O O O O O O Ta O O O O Nb O O O O Ta O O Nb Ta Nb O O", "tags": "1001110011011110011100101001010001101000000101000011000101100111111101012112212121111221111122222121122112221122212211111111222211122122121122221111111111111111111111111111", "positions_angstrom": [[10.045, 4.97, 11.648], [4.109, 6.675, 7.536], [1.584, 4.051, 8.059], [6.632, 7.749, 11.578], [6.937, 5.108, 11.284], [0.84, 3.996, 11.262], [2.352, 7.379, 5.783], [8.678, 5.124, 7.676], [3.648, 1.709, 10.442], [8.284, 3.729, 9.63], [1.629, 8.667, 6.503], [6.501, 6.305, 12.263], [1.316, 0.251, 15.967], [1.813, 9.26, 9.511], [7.977, 6.185, 16.088], [1.655, 8.47, 8.13], [7.398, 9.168, 8.592], [2.343, 7.697, 17.139], [0.093, 9.039, 11.92], [7.37, 10.002, 12.731], [3.836, 0.393, 6.361], [2.869, 3.189, 7.591], [1.496, 7.976, 15.764], [0.127, 3.354, 7.895], [1.37, 7.541, 14.229], [7.943, 5.652, 6.312], [7.91, 9.407, 5.492], [0.94, 8.532, 10.638], [6.96, 10.434, 7.672], [3.392, 9.505, 9.946], [5.672, 6.67, 7.956], [6.789, 10.482, 6.051], [5.194, 10.15, 5.811], [1.608, 0.389, 9.227], [4.803, 0.396, 16.523], [5.534, 3.272, 6.717], [7.731, 8.924, 11.594], [0.074, 8.82, 6.015], [6.182, 8.06, 8.651], [6.534, 6.389, 6.624], [7.602, 4.289, 5.44], [2.514, 9.981, 6.109], [3.943, 3.288, 6.362], [5.734, 1.355, 11.977], [9.007, 8.393, 6.218], [6.996, 1.073, 12.935], [3.984, 0.674, 7.966], [2.973, 6.073, 6.53], [8.116, 2.613, 7.343], [3.692, 1.853, 5.607], [0.327, 2.53, 11.76], [1.484, 4.176, 9.757], [9.042, 3.619, 8.191], [3.614, 4.779, 5.708], [7.008, 1.477, 5.407], [4.37, 3.592, 12.209], [8.846, 6.849, 5.665], [1.938, 4.506, 12.332], [8.314, 1.905, 12.411], [8.65, 8.45, 7.816], [5.913, 5.393, 8.924], [3.251, 0.569, 9.397], [10.197, 0.073, 11.649], [9.881, 1.421, 12.507], [4.878, 2.458, 11.186], [6.766, 4.355, 9.879], [0.052, 6.584, 14.083], [5.787, 3.088, 10.011], [7.038, 2.917, 6.177], [7.758, 9.587, 10.105], [1.665, 5.462, 7.281], [6.548, 1.424, 14.453], [0.45, 6.0, 24.587], [9.304, 2.71, 20.861], [2.565, 4.288, 20.486], [8.09, 7.741, 22.578], [5.37, 0.746, 22.773], [3.338, 9.015, 17.223], [8.135, 2.489, 24.532], [1.504, 9.424, 20.631], [0.445, 2.5, 24.592], [5.367, 9.552, 18.134], [2.908, 7.814, 20.442], [9.089, 4.408, 16.663], [5.454, 5.965, 19.183], [0.443, 9.502, 24.593], [6.842, 4.24, 24.16], [7.841, 7.704, 20.438], [9.169, 9.519, 20.932], [1.517, 0.538, 18.611], [4.515, 7.805, 19.073], [3.866, 4.263, 18.917], [8.09, 4.238, 22.574], [8.134, 9.486, 24.538], [5.369, 4.246, 22.77], [1.592, 7.751, 24.164], [0.12, 0.748, 22.776], [2.693, 0.649, 20.465], [2.84, 7.757, 22.577], [9.446, 0.866, 19.158], [5.18, 2.86, 17.165], [8.09, 0.737, 22.58], [5.369, 7.749, 22.772], [9.006, 8.72, 15.242], [5.272, 2.494, 19.234], [0.118, 7.75, 22.777], [4.254, 2.496, 23.059], [6.841, 7.741, 24.163], [5.268, 5.513, 17.099], [8.359, 0.764, 16.312], [1.59, 0.75, 24.167], [8.139, 5.985, 24.533], [9.506, 2.495, 23.061], [6.734, 2.307, 20.698], [5.693, 2.494, 24.587], [2.886, 9.502, 24.537], [3.964, 2.509, 20.888], [1.447, 2.37, 20.445], [7.822, 4.246, 20.53], [0.027, 9.59, 19.253], [0.055, 6.054, 19.259], [10.274, 2.805, 17.282], [6.687, 6.034, 20.866], [7.802, 0.622, 20.356], [2.841, 4.248, 22.574], [2.891, 6.001, 24.528], [2.888, 2.504, 24.536], [9.508, 5.994, 23.061], [9.386, 7.838, 19.095], [9.999, 9.317, 17.334], [6.733, 9.422, 19.961], [9.504, 9.497, 23.064], [6.839, 0.741, 24.164], [3.97, 9.537, 21.0], [5.697, 5.994, 24.584], [4.258, 5.997, 23.055], [1.57, 6.158, 20.635], [0.12, 4.245, 22.776], [4.03, 5.959, 20.874], [6.892, 8.865, 17.066], [1.595, 4.248, 24.162], [4.253, 9.498, 23.062], [5.692, 9.494, 24.59], [2.84, 0.755, 22.58], [7.494, 3.25, 16.431], [8.447, 7.698, 17.001], [9.476, 4.143, 14.61], [6.579, 1.643, 16.369], [2.746, 2.525, 16.899], [4.014, 0.725, 18.897], [10.06, 6.163, 17.292], [10.076, 0.943, 14.04], [3.673, 4.313, 14.907], [5.02, 6.124, 12.818], [2.775, 0.704, 17.047], [2.761, 6.106, 17.024], [7.632, 6.163, 13.419], [6.595, 0.999, 18.42], [6.429, 4.164, 19.109], [3.524, 5.021, 13.222], [9.118, 4.273, 18.898], [7.218, 6.91, 18.602], [1.527, 7.764, 18.602], [0.968, 8.804, 13.271], [9.832, 10.348, 15.666], [2.628, 6.687, 13.727], [9.178, 8.222, 11.94], [9.349, 5.434, 13.356], [10.428, 2.66, 19.152], [3.855, 4.444, 16.858], [9.254, 5.953, 20.886], [1.108, 4.298, 19.036]]}, "structure_after_r2SCAN": {"cell_angstrom": [10.5, 10.5, 30.0], "elements": "O O Si O O Si O O O O Si Si O Si O O Si Si Si O Si O O O Si Si O O O O Si Si O O O O Si O O O O O Si O Si Si O Si O O O O Si O O O O O O O O Si O Si Si Si O O Si O O O O O Hf O O O O O O Hf Hf Hf Hf O Hf Hf O O O O O O O Hf O Hf O O O O O O Hf O Hf Hf O O Hf O Hf O O O O O Hf Hf Hf O O Hf O O O Hf O O O Hf Hf O O Hf O O O O Hf Hf O O O Ta O Nb O O O O O O Ta O O O O Nb O O O O Ta O O Nb Ta Nb O O", "tags": "1001110011011110011100101001010001101000000101000011000101100111111101012112212121111221111122222121122112221122212211111111222211122122121122221111111111111111111111111111", "positions_angstrom": [[10.165, 5.084, 11.596], [4.109, 6.675, 7.536], [1.584, 4.051, 8.059], [6.792, 7.8, 11.61], [7.013, 5.154, 11.24], [0.969, 4.123, 11.231], [2.352, 7.379, 5.783], [8.678, 5.124, 7.676], [3.764, 1.645, 10.486], [8.312, 3.732, 9.629], [1.629, 8.667, 6.503], [6.688, 6.34, 12.26], [1.745, 0.495, 15.854], [1.895, 9.235, 9.51], [8.444, 6.439, 15.948], [1.655, 8.47, 8.13], [7.398, 9.168, 8.592], [2.774, 7.933, 17.026], [0.243, 9.128, 11.91], [7.528, 10.102, 12.709], [3.836, 0.393, 6.361], [2.869, 3.189, 7.591], [1.879, 8.192, 15.676], [0.127, 3.354, 7.895], [1.645, 7.727, 14.16], [7.943, 5.652, 6.312], [7.91, 9.407, 5.492], [1.043, 8.51, 10.648], [6.96, 10.434, 7.672], [3.485, 9.454, 9.904], [5.672, 6.67, 7.956], [6.789, 10.482, 6.051], [5.194, 10.15, 5.811], [1.686, 0.368, 9.285], [5.244, 0.641, 16.436], [5.534, 3.272, 6.717], [7.867, 8.992, 11.597], [0.074, 8.82, 6.015], [6.182, 8.06, 8.651], [6.534, 6.389, 6.624], [7.602, 4.289, 5.44], [2.514, 9.981, 6.109], [3.943, 3.288, 6.362], [5.891, 1.459, 11.999], [9.007, 8.393, 6.218], [7.21, 1.187, 12.874], [3.984, 0.674, 7.966], [2.973, 6.073, 6.53], [8.116, 2.613, 7.343], [3.692, 1.853, 5.607], [0.512, 2.629, 11.648], [1.57, 4.259, 9.717], [9.042, 3.619, 8.191], [3.614, 4.779, 5.708], [7.008, 1.477, 5.407], [4.434, 3.648, 12.155], [8.846, 6.849, 5.665], [2.042, 4.66, 12.305], [8.52, 1.975, 12.294], [8.65, 8.45, 7.816], [5.913, 5.393, 8.924], [3.328, 0.538, 9.426], [10.359, 0.148, 11.574], [10.089, 1.526, 12.395], [4.965, 2.483, 11.185], [6.799, 4.373, 9.865], [0.321, 6.786, 14.043], [5.83, 3.1, 9.976], [7.038, 2.917, 6.177], [7.826, 9.605, 10.084], [1.665, 5.462, 7.281], [6.894, 1.633, 14.393], [0.892, 6.268, 24.479], [9.738, 2.971, 20.758], [3.009, 4.549, 20.384], [8.532, 8.009, 22.47], [5.812, 1.014, 22.665], [3.789, 9.231, 17.078], [8.577, 2.758, 24.425], [1.943, 9.668, 20.543], [0.887, 2.768, 24.484], [5.8, 9.795, 18.039], [3.354, 8.071, 20.338], [9.501, 4.657, 16.586], [5.898, 6.225, 19.065], [0.885, 9.771, 24.485], [7.285, 4.509, 24.052], [8.281, 7.973, 20.338], [9.61, 9.788, 20.825], [1.993, 0.713, 18.504], [4.967, 8.063, 18.973], [4.297, 4.51, 18.808], [8.533, 4.507, 22.467], [8.577, 9.754, 24.431], [5.812, 4.514, 22.662], [2.034, 8.02, 24.056], [0.562, 1.016, 22.668], [3.144, 0.892, 20.357], [3.282, 8.025, 22.469], [9.912, 1.13, 19.056], [5.6, 3.111, 17.046], [8.532, 1.006, 22.472], [5.812, 8.017, 22.664], [9.402, 8.964, 15.152], [5.712, 2.748, 19.13], [0.56, 8.019, 22.669], [4.697, 2.765, 22.951], [7.283, 8.01, 24.055], [5.702, 5.751, 16.972], [8.796, 1.002, 16.22], [2.033, 1.019, 24.059], [8.582, 6.254, 24.425], [9.948, 2.763, 22.954], [7.178, 2.564, 20.587], [6.136, 2.762, 24.479], [3.328, 9.77, 24.43], [4.404, 2.776, 20.776], [1.892, 2.61, 20.3], [8.252, 4.518, 20.432], [0.477, 9.843, 19.151], [0.505, 6.331, 19.169], [10.711, 3.074, 17.186], [7.119, 6.313, 20.753], [8.262, 0.89, 20.248], [3.283, 4.517, 22.466], [3.333, 6.269, 24.42], [3.33, 2.772, 24.428], [9.95, 6.263, 22.953], [9.838, 8.095, 19.012], [10.414, 9.542, 17.237], [7.183, 9.687, 19.856], [9.946, 9.766, 22.957], [7.281, 1.009, 24.056], [4.418, 9.796, 20.883], [6.139, 6.263, 24.476], [4.7, 6.266, 22.948], [2.015, 6.427, 20.541], [0.562, 4.514, 22.668], [4.473, 6.207, 20.752], [7.333, 9.114, 16.997], [2.037, 4.516, 24.054], [4.695, 9.766, 22.955], [6.135, 9.762, 24.483], [3.283, 1.023, 22.473], [7.927, 3.484, 16.369], [8.89, 7.941, 16.913], [9.861, 4.299, 14.544], [7.013, 1.871, 16.295], [3.166, 2.747, 16.871], [4.473, 0.969, 18.801], [10.502, 6.406, 17.205], [10.402, 1.138, 13.925], [3.89, 4.466, 14.859], [5.225, 6.158, 12.852], [3.216, 0.93, 16.941], [3.206, 6.352, 16.936], [7.836, 6.167, 13.385], [7.045, 1.258, 18.316], [6.852, 4.424, 19.021], [3.68, 5.132, 13.171], [9.541, 4.534, 18.801], [7.69, 7.141, 18.495], [1.975, 8.022, 18.496], [1.196, 8.993, 13.222], [10.258, 10.578, 15.568], [2.866, 6.856, 13.612], [9.323, 8.32, 11.968], [9.618, 5.607, 13.336], [10.858, 2.947, 19.054], [4.287, 4.675, 16.775], [9.694, 6.212, 20.784], [1.544, 4.572, 18.954]]}, "run_times": ["melt and quench of 2 cells with the learned potential PET-MAD, 64 runs (172 atoms): 2,566 to 5,999 s each on 4 vCPUs (AMD EPYC, Intel Xeon).", "r²SCAN relaxation, 128 runs (172 atoms): 135 to 1,030 s each on 16 vCPUs (AMD EPYC, Intel Xeon).", "HSE06 single point, 4 runs (172 atoms): 442 to 1,088 s each on 16 vCPUs (AMD EPYC, Intel Xeon)."]}